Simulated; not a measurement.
{"formula": "Ni3Al", "space_group": "Pm-3m", "property": "the elastic constants, and the bulk, shear and Young's moduli", "method": {"name": "small strains, starting from the crystal as relaxed in vdW-DF2", "program": "VASP 6.6.1", "run_in": "vdW-DF2", "as_run": ["VASP strained the relaxed crystal, in vdW-DF2."], "in_general": "The cell is strained slightly along each independent direction, its atoms are relaxed, and the elastic constants are read from the stresses, in the ground state's own method and magnetic order. The moduli are Hill's means for a dense polycrystal at 0 K. They say how a perfect crystal gives at first, and nothing of when it yields or breaks. Our DFT code, VASP or ABINIT gives the forces and stresses, and our own scripts fit the constants to them. Outside our DFT code they also relax the atoms, and they correct VASP's stress for its cutoff."}, "notes": ["VASP strained the relaxed crystal, in vdW-DF2."], "values": {"bulk_modulus_in_GPa": 151, "shear_modulus_in_GPa": 68, "Young's_modulus_in_GPa": 177}, "structure": {"cell": {"a": 3.644}, "sites": [["Ni", "3c", 0, 0.5, 0.5], ["Al", "1a", 0, 0, 0]], "relaxed_in": "vdW-DF2", "starting_structure": "a calculated one from the Materials Project"}, "notes_on_the_results": {"notes": ["Elastic constants in GPa (atoms relaxed under strains of about 2%): C₁₁ = 203, C₁₂ = 125, C₄₄ = 98.0.", "A polycrystal, by Hill's mean: bulk modulus 151 GPa, shear modulus 67.7 GPa, Young's modulus 177 GPa, Poisson's ratio 0.31."]}, "run_times": {"this_calculation": ["The learned potential PET-OMat, finite-difference Hessian to precondition DFT's relaxation, 3 runs (4 atoms): 1 s each on 4 vCPUs (AMD EPYC), summing to 3 s.", "VASP, vdW-DF2 relaxation in a fixed cell for the elastic constants, 3 runs (4 atoms, 20×20×20 k-mesh, spin-polarised, 1 step): 1.8 to 14 min each on 16 vCPUs, summing to 27 min.", "Together these used 7.3 vCPU-hours."]}}